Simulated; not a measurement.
{"formula": "SrSmCuS3", "space_group": "Pnma", "property": "surface energy and band edges", "of": {"face": "(1 0 1)", "termination": "Cu, with half a plane of S at 0.38 Å and S at 0.89 Å beneath it as cut"}, "method": {"name": "r²SCAN on a slab, with HSE06 for the band edges that are marked so", "program": "our DFT code", "known_error": "In our tests on ten faces, ionisation energies were on average 0.4 eV off in HSE06 and 0.8 in r²SCAN, and up to 1.1 and 1.7 too low (MgO), and seven faces' affinities 0.3 and 0.4 eV off on average, and up to 0.9 and 1.2; the surface energy is untested."}, "notes": ["The band edges are the crystal's own, and leave out the face's states in the gap.", "The cut isn't flat, but goes round some atoms.", "The cut breaks 6.0 Sr–S (3.09 Å), 3.0 Cu–S (2.33 Å) and 3.0 Sm–S (2.81 Å) bonds per nm², besides 6.0 Sm–Cu (3.33 Å) contacts, for the two new faces together.", "The band edges leave out the 4f levels of Sm, which may really lie in the gap and set the ionisation energy or the affinity.", "The slab is bare and stoichiometric. A learned potential (PET-OMat) chose its cut and starting positions, from which r²SCAN relaxed it, with its middle held. A reconstruction may have been missed.", "The remaining notes are on the crystal's structure and ground state.", "Sm is calculated as trivalent, with its 4f electrons held in the core, so their moment and levels are left out. Its PAW file is pslibrary's, regenerated with an added f projector that was set by agreement with VASP.", "Sm's empty 4f level may really lie below the conduction band, and narrow the gap.", "r²SCAN puts Cu's and Ag's filled d levels too high, so such a compound's gap is typically 0.6 to 1.1 eV too narrow, and can close."], "caution": "The crystal's structure or ground state is in some doubt; see the notes after the results.", "values": {"surface_energy_J_per_m2": 0.62, "ionisation_energy_eV": 5.69, "electron_affinity_eV": 4.24, "ionisation_energy_hse06_eV": 6.31, "electron_affinity_hse06_eV": 4.16, "gap_at_face_eV": 0.55, "filled_surface_states_above_valence_top_eV": 0.89, "tensile_surface_stress_averaged_over_directions_N_per_m": 0.3, "outer_atoms_move_out_from_slab_middle_A": {"Cu": -0.36}}, "structure": {"cell": {"a": 10.491, "b": 3.974, "c": 12.983}, "sites": [["Sr", "4c", 0.2154, 0.25, 0.0027], ["Sm", "4c", 0.4813, 0.25, 0.7638], ["Cu", "4c", 0.2688, 0.25, 0.2766], ["S", "4c", 0.1031, 0.25, 0.3952], ["S", "4c", 0.2374, 0.25, 0.6738], ["S", "4c", 0.4501, 0.25, 0.3802]], "relaxed_in": "r²SCAN", "starting_structure": "a measured one from the Crystallography Open Database", "slab": {"atoms": 72, "thickness_A": 24.5, "surface_cell": {"a": 3.97, "b": 16.69, "gamma": 90.0}}}, "ground_state": {"method": "r²SCAN", "program": "our DFT code", "energy_above_hull_meV_per_atom": 0, "magnetic_order_without_4f_moments": "none"}, "notes_on_the_results": {"notes": ["The remaining notes are on the crystal's structure and ground state.", "Learned potentials relaxed some other structures of this formula and put them higher, and DFT didn't calculate them, so one may still be lower."]}, "run_times": {"this_property": ["The learned potential PET-OMat, first guess at the structure, which DFT may not use (24 atoms): 7 s on 4 vCPUs (AMD EPYC).", "The learned potential PET-OMat, screening and relaxations of candidate slabs, 3 runs (at most 128 atoms): from 50 s (1 face) to 7.3 min (14 faces) on 16 vCPUs (AMD EPYC), summing to 9.2 min.", "Our DFT code, r²SCAN relaxation in a fixed cell, 6 runs (cell with vacuum): from 20 s (48 atoms, 6 k-points, 6 steps) to 2.3 min (72 atoms, 12 k-points, 7 steps) on 16 vCPUs, summing to 5.3 min.", "Our DFT code, r²SCAN single point, 8 runs: from 10 s (48 atoms, 5 k-points, cell with vacuum) to 2.4 min (96 atoms, 6 k-points, cell with vacuum) on 16 vCPUs, summing to 6.0 min.", "Our DFT code, r²SCAN single point, 4 runs: from 17 s (24 atoms, 4 k-points, cell with vacuum) to 67 s (48 atoms, 12 k-points) on 4 vCPUs (Intel Xeon), summing to 3.1 min.", "Our DFT code, r²SCAN single point with band energies, 3 runs (cell with vacuum): from 63 s (48 atoms, 12 k-points, bands at 21 k-points) to 2.8 min (96 atoms, 6 k-points, bands at 17 k-points) on 16 vCPUs, summing to 5.4 min.", "Our DFT code, r²SCAN single point with band energies, 2 runs (24 atoms, bands at 1 k-point): 23 s (12 k-points) and 30 s (32 k-points) on 4 vCPUs (Intel Xeon).", "Our DFT code, HSE06 single point (24 atoms, 32 k-points): 2.9 min on 32 vCPUs (AMD EPYC).", "Our DFT code, HSE06 single point, 3 runs (cell with vacuum): from 3.1 min (24 atoms, 4 k-points) to 4.0 h (48 atoms, 5 k-points) on 16 vCPUs, summing to 4.5 h.", "Together these used 80 vCPU-hours.", "These runs were for 3 cuts of its faces together."]}}